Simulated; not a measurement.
{"material": "amorphous Si₅₇Al₂₃B₁₂Ba₈ oxynitride with 48% N", "nominal_atomic_percent": {"Al": 9.55, "B": 4.98, "Ba": 3.32, "N": 28.06, "O": 30.4, "Si": 23.68}, "how_its_cells_were_made": "The learned potential PET-MAD-S 1.6 cooled 6 melts of about 103 atoms (starting temperature 4000 to 4400 K) at 110 to 120 K/ps, with its pressure corrected to DFT's, to 45% of their starting temperature, and then to 300 K in a few ps. VASP, in r²SCAN+rVV10 without spin, then relaxed each glass's atoms and volume at 0 K. Springs kept the hot anions from pairing. So fast a quench leaves more disorder than a real glass has, and the composition may really crystallise or unmix.", "caution": "Some of these results are doubtful; see the notes after them.", "cell": "Number 6 of 6. One cell's values scatter about the glass's.", "atoms_in_the_cell": {"Al": 10, "B": 5, "Ba": 4, "N": 29, "O": 31, "Si": 24}, "structure": {"method": "A learned potential's quench, last relaxed in r²SCAN+rVV10 by our DFT code.", "cubic_cell_side_angstrom": 11.178, "positions_angstrom": {"Al": [[5.56, 8.96, 0.29], [9.94, 8.78, 8.5], [3.6, 8.93, 8.45], [2.47, 2.17, 6.71], [3.13, 3.93, 3.96], [3.7, 6.99, 10.37], [5.15, 1.49, 5.29], [1.56, 7.46, 1.24], [6.84, 6.94, 10.51], [0.39, 4.32, 8.01]], "B": [[9.2, 0.43, 2.28], [1.92, 10.81, 5.6], [8.95, 3.84, 7.93], [8.09, 1.83, 6.4], [1.38, 6.52, 3.81]], "Ba": [[10.96, 0.64, 10.72], [10.84, 1.76, 4.22], [4.34, 4.01, 0.02], [6.82, 7.22, 6.11]], "N": [[7.15, 3.33, 3.12], [5.01, 10.62, 1.31], [1.56, 0.83, 5.92], [2.12, 5.46, 4.51], [3.9, 2.89, 5.66], [4.59, 9.3, 3.92], [4.71, 3.87, 2.99], [7.39, 10.29, 7.82], [9.63, 10.62, 3.04], [2.02, 7.65, 3.1], [8.85, 5.88, 1.87], [8.22, 2.76, 7.65], [5.08, 11.01, 6.07], [6.61, 7.65, 1.04], [9.0, 1.56, 1.61], [5.8, 1.39, 8.23], [10.9, 7.35, 9.17], [8.24, 9.33, 5.29], [4.0, 8.81, 10.46], [6.64, 6.27, 3.53], [1.8, 3.3, 0.36], [0.91, 6.03, 7.14], [6.26, 2.02, 1.15], [5.36, 0.97, 3.58], [5.57, 4.13, 7.9], [8.88, 0.85, 5.98], [9.73, 4.88, 8.09], [2.49, 9.63, 5.22], [8.44, 6.07, 10.25]], "O": [[8.05, 3.81, 0.43], [1.82, 3.08, 3.2], [5.78, 4.75, 5.32], [2.71, 7.25, 8.85], [4.59, 10.57, 8.59], [9.17, 9.77, 9.81], [1.27, 5.16, 9.5], [6.95, 11.08, 10.58], [3.32, 1.58, 1.76], [1.37, 8.86, 0.21], [0.69, 1.21, 1.81], [10.54, 4.58, 0.1], [2.55, 11.08, 11.15], [2.1, 9.79, 8.92], [4.6, 1.26, 10.52], [2.57, 10.22, 2.47], [6.72, 2.18, 6.02], [11.12, 6.43, 3.74], [3.03, 1.74, 8.35], [6.65, 8.69, 9.9], [11.04, 7.19, 1.3], [1.43, 3.64, 6.68], [0.21, 3.01, 9.28], [4.39, 8.59, 6.86], [10.09, 9.94, 7.25], [2.73, 6.39, 0.48], [8.82, 7.99, 2.98], [8.65, 7.54, 8.04], [7.05, 9.95, 2.91], [5.26, 6.25, 10.14], [3.53, 5.35, 6.74]], "Si": [[1.17, 6.67, 8.66], [9.44, 6.41, 8.93], [5.65, 2.43, 2.73], [9.03, 5.12, 0.36], [0.68, 3.97, 10.55], [6.47, 2.8, 7.66], [7.6, 9.96, 9.5], [3.28, 0.01, 1.42], [4.23, 9.63, 5.59], [4.71, 4.26, 6.48], [5.56, 10.51, 3.08], [8.73, 10.41, 6.48], [8.48, 9.56, 3.68], [2.0, 5.27, 6.17], [7.48, 6.92, 2.28], [4.31, 1.04, 8.95], [2.83, 9.04, 3.58], [1.8, 2.36, 1.74], [7.8, 2.73, 1.61], [5.82, 0.68, 0.28], [2.44, 9.58, 10.5], [6.15, 4.7, 3.68], [10.1, 6.86, 2.51], [5.89, 11.0, 7.54]]}}, "density": {"method": "The volume that VASP's r²SCAN+rVV10 gave after the learned potential's quench.", "known_error": "It was 4% from the measured density (root mean square) in 45 oxide glasses and dense films.", "g_per_cm3": 2.91}, "thermal_conductivity": {"method": "Calculated by the harmonic theory of Allen and Feldman, in r²SCAN+rVV10 without spin, by our plane-wave PAW DFT code. That relaxed the cell's atoms again at its volume, to 0.003 eV/Å, and found its force constants by perturbation theory, at 500 eV and Γ. They were interpolated to 4×4×4 wavevectors, with the long-ranged forces of the Born charges. A mode's diffusivity sums its couplings to the others by the heat flux, and we gave that sum's delta function a Gaussian's standard deviation of 1.6 meV, which is four spacings of the lower half of the modes. The modes have Bose–Einstein statistics, and the structure is frozen at every temperature. Anharmonicity, the long free paths of sound waves, any electrons' heat and a film's interfaces are left out.", "known_error": "It usually reads low, and it failed its check on films. For about 55 bulk oxide glasses at room temperature, it gave a median 0.8 of the measured value, and 0.65 to 1.1 for eight in ten. About a quarter of those were measured as diffusivities, which we multiplied by our own heat capacities. For 19 oxide and nitride films the median was 0.8 too, but that range was 0.5 to 1.6, and it predicted the changes between one laboratory's films no better than assuming none. In–Zn and In–Ga–Zn oxides read 0.45 to 0.75, and no oxide of Hf or Zr could be checked. Other temperatures are nearly unchecked, and the cold values can be much lower still, as Si₃N₄'s was at 100 K.", "at_300_k_w_per_m_k": 0.796, "along_x_y_and_z_at_300_k_w_per_m_k": [0.73, 0.824, 0.835], "by_temperature_w_per_m_k": {"100 K": 0.343, "150 K": 0.51, "200 K": 0.634, "250 K": 0.727, "300 K": 0.796, "400 K": 0.891, "500 K": 0.949, "600 K": 0.986}}, "dielectric_response": {"method": "Perturbation theory in r²SCAN+rVV10 by our DFT code, on a shifted 2×2×2 mesh, with the ions' part from the harmonic modes at Γ. One soft mode can dominate that part in a cell.", "known_error": "These weren't themselves checked against measurements. In 356 oxide cells both constants were a median 2% above those of a method in VASP, whose static constant erred by about 25% against measured oxides. That one was 1.6 to 1.8 times too high for five of nine films with much La or Zr, and only 0.4 to 0.6 of the four highest measured constants, those of Nb₂O₅, SrTa₂O₆, LaLuO₃ and a bismuth borate.", "electronic_dielectric_constant": 3.01, "static_dielectric_constant": 6.85, "mean_born_charges_e": {"Al": 2.64, "B": 1.81, "Ba": 2.66, "N": -2.14, "O": -1.87, "Si": 3.07}}, "notes_on_the_results": {"caution": ["In this cell, as last relaxed in r²SCAN+rVV10 by our DFT code, boron has only two neighbours within 2 Å at 3 of 5 sites. The learned potential's fast quench often leaves such atoms, which a real glass needn't have. In r²SCAN+rVV10, cells with them typically have a harmonic mode at 1,800 to 2,100 cm⁻¹, which cells without them lack."]}, "run_times": ["r²SCAN+rVV10 relaxation, perturbation theory with a field and Allen–Feldman sums in our DFT code (103 atoms): 367 s on 16 vCPUs (AMD EPYC)."]}